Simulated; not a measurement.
{"formula": "MgZnTe2", "space_group": "P-4m2", "property": "spin–orbit splittings at the band edges", "method": {"name": "r²SCAN with spin–orbit coupling", "program": "dft", "known_error": "In our tests on 11 semiconductors with no atom heavier than tellurium, r²SCAN's split-off energies were typically 5% under the measured ones (in Carrier and Wei, arXiv:cond-mat/0403409), while its gaps are usually too narrow, and its spin splittings have had only one test against measurement (Sakano et al., arXiv:1205.3005)."}, "notes": ["The bands, and so the gap, were made self-consistent with spin–orbit coupling, with no atom moved.", "The remaining notes are on the crystal's structure and ground state.", "The gap in r²SCAN+rVV10 is typically 20 to 30% too narrow, by our tests.", "With spin–orbit coupling a gap in r²SCAN+rVV10 is usually too narrow, so it needn't be nearer the real one than the gap without."], "caution": "The crystal's structure or ground state is in some doubt; see the notes after the results.", "values": {"r²SCAN_gap_without_the_coupling_eV": 2.15, "r²SCAN_gap_with_the_coupling_eV": 1.89, "valence_top_at": "Γ", "conduction_bottom_at": "Γ", "valence_split_off_energy_eV": 0.84, "valence_spin_splitting_meV": 0, "valence_spin_splitting_coefficient_α_eV_Å": "under 0.05", "conduction_spin_splitting_meV": 0, "conduction_spin_splitting_coefficient_α_eV_Å": 0.1}, "structure": {"cell": {"a": 4.409, "c": 6.319}, "sites": [["Mg", "1a", 0, 0, 0], ["Zn", "1c", 0.5, 0.5, 0.5], ["Te", "2g", 0, 0.5, 0.2651]], "relaxed_in": "r²SCAN+rVV10", "starting_structure": "a calculated one, made by putting other elements into a structure from the Materials Project or the Crystallography Open Database and relaxing it with the learned potential PET-OMat"}, "ground_state": {"method": "r²SCAN+rVV10", "program": "dft", "energy_above_hull_meV_per_atom": 21, "magnetic_order": "none"}, "notes_on_the_results": {"notes": ["Without the coupling, the valence edge at Γ has three levels within 33 meV. With it, the second pair of levels there lies 23 meV lower than the first, and the third 856 meV lower. That fits one threefold level which the crystal field has split, with a split-off energy of 844 meV, though the levels' orbitals weren't examined.", "Without the coupling, the conduction edge isn't a threefold level that lies clear of the other bands, so it gets no split-off energy.", "Spins at the valence edge: the band's two branches lie within 1 meV of each other. Near Γ they have no splitting that is linear in k, or one with a coefficient under 0.05 eV Å.", "Spins at the conduction edge: the band's two branches lie within 1 meV of each other. Near Γ they part by 2αk, with a linear coefficient α of 0.10 eV Å across [0 0 1] and next to nothing along it. The spins turn the opposite way to k as k goes round the point, in Dresselhaus's pattern. Their component along any one axis makes up at most 50% of their squared length, with each direction of k weighted by its splitting squared. By the same measure, Rashba's pattern makes up 0%.", "The remaining notes are on the crystal's structure and ground state.", "Another structure of this formula, one from Alexandria in space group I-42d, lies 6 meV per atom below the crystal."]}, "run_times": {"this_property": ["r²SCAN single point, 2 runs (4 atoms): 5 s (72 k-points) and 7 s (294 k-points) on 4 vCPUs (AMD EPYC).", "r²SCAN single point with band energies, 2 runs (4 atoms, 72 k-points): 5 s (bands at 10 k-points) and 9 s (bands at 63 k-points) on 4 vCPUs (AMD EPYC).", "r²SCAN+SOC single point with band energies (4 atoms, 72 k-points, with a search for the band edges over many further k-points): 13 s on 16 vCPUs (AMD EPYC).", "Together these used 5.2 vCPU-minutes."]}}